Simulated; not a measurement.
{"formula": "CsBe2VCl8", "space_group": "R-3", "property": "band gap", "method": {"name": "HSE06, without phonons or spin–orbit coupling", "program": "dft", "known_error": "In our tests on 44 magnetic insulators of 3d metals, HSE06 missed the measured gap, mostly an edge of absorption, by 0.7 eV on average, and was usually too wide."}, "notes": ["The least direct gap is taken within one spin.", "Excitations within a partly filled d shell can absorb light far below this gap.", "Coordinates of k are in the reciprocal axes of the conventional cell.", "The remaining notes are on the crystal's structure and ground state.", "r²SCAN+U+rVV10 can choose the wrong magnetic order, or give one to a crystal that really has none."], "caution": "The crystal's structure or ground state is in some doubt; see the notes after the results.", "values": {"band_gap_eV": 2.74, "gap_type": "indirect", "valence_top_at": "zone-boundary point k = (0, 0, 1.5)", "conduction_bottom_at": "Γ", "least_direct_gap_eV": 2.77, "least_direct_gap_at": "zone-boundary point k = (0, 0, 1.5)", "sizes_of_the_largest_moments_within_atomic_spheres_μB": {"V": 1.76}}, "structure": {"cell": {"a": 5.988, "c": 26.972}, "sites": [["Cs", "3a", 0, 0, 0], ["Be", "6c", 0, 0, 0.2426], ["V", "3b", 0, 0, 0.5], ["Cl", "6c", 0, 0, 0.3145], ["Cl", "18f", 0.0004, 0.3464, 0.1153]], "relaxed_in": "r²SCAN+U+rVV10 (U = 1 eV on V)", "starting_structure": "a calculated one from the Alexandria database"}, "ground_state": {"method": "r²SCAN+U+rVV10", "program": "dft", "energy_above_hull_meV_per_atom": 39, "band_gap_eV": 1.4, "magnetic_order": "ferromagnetic", "kind_of_order_is_decided_in_this_method": false}, "notes_on_the_results": {"notes": ["Both edges belong to the majority spin.", "The remaining notes are on the crystal's structure and ground state.", "The crystal's relaxation moved far from the starting structure.", "The magnetic order is undecided, since the lowest states are too close to rank with confidence."]}, "run_times": {"this_property": ["HSE06 single point (12 atoms, 32 k-points, spin-polarised): 19 s on 16 vCPUs (Intel Xeon)."]}}